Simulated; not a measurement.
{"formula": "K4CdP2", "space_group": "R-3m", "property": "lattice thermal conductivity", "of": {"temperature_K": 600}, "method": {"name": "the phonons' Boltzmann equation with three-phonon, four-phonon and isotope scattering, and wave-like tunnelling between branches, on forces from r²SCAN+rVV10", "program": "The DFT code, phono3py 4.13 and FourPhonon 1.3, with our own scripts for the force constants", "known_error": "In our tests near 300 K, some in PBEsol, crystals that were too anharmonic for this method or had imaginary modes came out at 0.3 to 4 times the measured value."}, "notes": ["The crystal is taken as perfectly ordered, and any mixing of its elements on one kind of site, as in a solid solution, would usually lower the conductivity, and greatly if their masses differ widely.", "An element's sites are numbered in the order in which the structure lists them.", "Wavevectors q are in the reciprocal axes of the conventional cell.", "The remaining notes are on the crystal's structure and ground state.", "The gap in r²SCAN+rVV10 is typically 20 to 30% too narrow, by our tests."], "caution": "Some of these results are doubtful; see the notes after them.", "structure": {"cell": {"a": 5.64, "c": 26.948}, "sites": [["K", "6c", 0, 0, 0.2079], ["K", "6c", 0, 0, 0.3925], ["Cd", "3a", 0, 0, 0], ["P", "6c", 0, 0, 0.0887]], "relaxed_in": "r²SCAN+rVV10", "starting_structure": "a calculated one from the Materials Project"}, "values": {"conductivity_W_per_m_K": null}, "ground_state": {"method": "r²SCAN+rVV10", "program": "dft", "energy_above_hull_meV_per_atom": 0, "magnetic_order": "none"}, "notes_on_the_results": {"notes": ["The conductivity isn't settled, since in displacements as large as thermal motion's at 600 K the cubic forces are 37.0% of the harmonic ones, and we trust force constants of the lattice at rest only up to 30%. The fitted force constants give no imaginary phonon.", "Its phonons' widths are on average 9.4% of their frequencies, where we trust this perturbation theory only up to 8%. The solution itself came to 0.78 W/(m K), as a mean over directions. That and the figures below may be far off, and count as no values. In our tests, crystals that were too anharmonic mostly came out at 0.4 to 0.9 times their measured conductivities, but CuI at 4 times. The force constants were fitted to the forces in 114 randomly displaced supercells, with Born charges found by perturbation theory with r²SCAN.", "By direction, the solution came to 0.81 W/(m K) in the plane of a and b, and 0.73 along c.", "The heat capacity is 1.16 MJ/(m³ K). In displacements as large as classical thermal motion's, the cubic forces are 37% of the harmonic ones. The strongest bonds set that figure, which says little of a loosely held atom. Over all the modes, most of which carry little heat, the phonons' widths are on average 9.4% of their frequencies. Four-phonon collisions make 17% of the scattering of those that carry the heat.", "Half of the heat is carried by phonons below 32 cm⁻¹, and nine tenths below 94, in a spectrum that reaches 379 and whose widest gap runs from 199 to 315. Half is carried by free paths of over 12 nm, in modes that hold 1.0% of the heat capacity. Half is carried by phonons that are faster than 2.0 km/s, and half by those that live longer than 4.8 ps. These medians follow whichever modes still carry the heat, so more scattering can raise them.", "By frequency, in steps of 20 cm⁻¹ from zero, the shares of the heat are 25, 40, 15, 7, 5, 3 and 3%, with 2% above 140. By branch, counted from the lowest at each wavevector, the first 6 carry 28, 25, 23, 5, 4 and 3%, and the other 15 together 13%.", "These are the 8 modes with the largest shares of the heat on this mesh of 1,521 wavevectors, each with its number of equivalent wavevectors, its frequency, speed and lifetime, and their joint share: branch 3 at q = (1/13, 0, 0), ×6, 20 cm⁻¹, 3.7 km/s, 17 ps, 5.0%; branch 2 at q = (1/13, 0, 0), ×6, 11 cm⁻¹, 2.2 km/s, 40 ps, 3.9%; branch 3 at q = (0, 1/13, 1/3), ×6, 25 cm⁻¹, 3.6 km/s, 12 ps, 2.7%; branch 1 at q = (1/13, 0, 0), ×6, 8 cm⁻¹, 1.6 km/s, 47 ps, 2.5%; branch 3 at q = (1/13, 0, 1/3), ×6, 23 cm⁻¹, 3.4 km/s, 12 ps, 2.3%; branch 1 at q = (1/13, 0, 1/3), ×6, 14 cm⁻¹, 2.2 km/s, 28 ps, 2.2%; branch 3 at q = (0, 0, 1/3), ×2, 18 cm⁻¹, 4.3 km/s, 20 ps, 2.1%; branch 2 at q = (0, 1/13, 1/3), ×6, 16 cm⁻¹, 2.6 km/s, 15 ps, 1.6%. The modes nearest Γ also stand for the longer waves that the mesh misses, so their shares, and those of the lowest frequencies, depend on the mesh. The four-phonon rates are sampled at random, so the lifetime and share of a mode that is scattered mostly that way can be far off.", "It would be 20% higher without four-phonon scattering, the same with one isotope of each element, and 1% lower by relaxation times, which treat every collision as resisting the flow. Tunnelling between modes gives 21% of it, or 0.17 W/(m K), which is left out of the shares of the heat above. Our own correction for the longest sound waves, which phono3py's mesh samples poorly, gives 9% of the conductivity. In grains of 100 nm, whose walls scatter every phonon, it is 0.67 W/(m K), or 86% as much. That includes 0.17 W/(m K) of tunnelling, which was calculated again with the walls' scattering added to the modes' widths. Of the heat in those grains, tunnelling aside, half is carried below 37 cm⁻¹ and nine tenths below 102, and the lowest three branches carry 70%. With tunnelling, the conductivity within such a grain is 0.69 W/(m K) along a, 0.69 along b and 0.63 along c. Tunnelling isn't calculated again for the mean values without four-phonon scattering and with one isotope of each element, but is held at 0.17 W/(m K).", "By the fitted force constants, the lowest optical mode at Γ is 52 cm⁻¹, moving the atoms mostly perpendicular to c, with 62% of its kinetic energy on K (32% on K2 and 30% on K1) and 38% on P; and the lowest mode of the waves that double the cell, at q = (0, 0, 3/2), is 29 cm⁻¹, moving the atoms mostly perpendicular to c, with 67% of its kinetic energy on K (42% on K1 and 24% on K2) and 33% on P. Under 40 cm⁻¹ the fit can be off by tens of cm⁻¹, and can hide a weak instability. A mode can be low because its atoms are heavy, so these shares needn't show which atom is held most loosely.", "At 600 K its phonons are strongly damped. Heat then also shifts their frequencies, which is left out, and can change the value by a third or more.", "A separate calculation of its harmonic spectrum, by frozen waves, found no imaginary mode at its own wavevectors."]}, "run_times": {"this_property": ["Drawing of randomly displaced supercells: 1 s on 4 vCPUs (Intel Xeon).", "r²SCAN+rVV10 single point, 84 runs: from 5 s (21 atoms, 12 k-points) to 16 s (35 atoms, 12 k-points) on 16 vCPUs (AMD EPYC), summing to 13 min.", "r²SCAN+rVV10 single point, 34 runs: from 12 s (21 atoms, 2×2×2 k-mesh) to 21 s (28 atoms, 6 k-points) on 4 vCPUs (AMD EPYC), summing to 9.5 min.", "r²SCAN DFPT permittivity and Born charges with their ground state (7 atoms, 108 k-points, further k-points of its own for the field's response): 23 s on 16 vCPUs (AMD EPYC).", "phono3py and FourPhonon, phonon Boltzmann transport with three-phonon scattering and randomly sampled four-phonon processes, after a fit of force constants to given forces (7 atoms, 1,521 three-phonon q-points): 4.4 min on 16 vCPUs (AMD EPYC).", "Together these used 5.4 vCPU-hours."]}}